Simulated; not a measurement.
{"film": "amorphous In–Ga oxide (In:Ga = 2:1)", "defect": "one H in an oxygen vacancy", "series": "Single H atoms in oxygen vacancies in amorphous In–Ga oxide (In:Ga = 2:1), from site to site", "method": "Plane-wave PAW DFT in our DFT code, at the one k-point (¼, ¼, ¼) and at the film's own fixed lattice. r²SCAN found the structures, with the middle of a smooth cutoff at 330 eV in the searches and then at 540 eV. HSE06, DD-PBE0 and HISS are single points at those structures, at 510 eV. DD-PBE0 has 1/ε∞ = 0.259 of exact exchange, by the film's calculated ε∞, and HISS is a double range-separated hybrid. An even number of electrons was relaxed without spin, and then tested for a lower magnetic state in r²SCAN, but in the hybrids only at saddles with a narrow gap. \"HSE06, relaxed\" is no single point, but has each structure converged again in HSE06. At each charge DFT relaxed starting structures about the site, and for a full shell that stayed there a learned potential proposed more. The lowest form at the site was taken, which needn't be the lowest in the cell. Where hops were searched, it then settled, step by step, into any lower minimum that it reaches with its electrons kept, either over less than 0.2 eV or, if that minimum is no hop away, by a way no higher than its lowest hop. Values are for the settled form unless they say otherwise. Only forms with the H on metal were searched, and a hydroxyl beside trapped electrons may lie lower. Further electrons count as the defect's if a metal within 4.2 Å of the H has a good share of them, so their trap may be a new bond beside it. Some starts at −1 moved metals or an O by 1 to 3 Å to make room for one, and how fast such a form arises is unknown. The learned potential followed up only the first round of those starts, and only where that gave a new or lower form. A formation energy has the Fermi level at the conduction edge, counts O from ½O₂ and H from ½H₂ at rest, and has Kumagai and Oba's correction for a charge's images. A level (q/q′) is the Fermi level at which those charges tie. Levels are counted from the same method's conduction edge in the perfect cell, with its atoms at rest, so a negative one is in the gap and a positive one in the band. That edge is at Γ, from a 2×2×2 mesh. Electrons that spread over more than a quarter of the atoms are the band's, and give no value. Atoms' shares and charges, lengths and harmonic wavenumbers are r²SCAN's. A free energy adds the ideal gas and three modes for each atom that comes or goes, and no other change in the film's vibrations or edges. To see whether the glass itself had relaxed, each full shell's form was undone, with any missing O put back in the best of up to 25 holes. A form one hop away wasn't, and may include such a gain. It's the end of one of the lowest few hops, and others may end lower. In, Ga and Zn count as bonded to O within 2.65, 2.35 and 2.5 Å, and to H within 2.45, 2.2 and 2.25. A bond to O is broken or made if it passes that by 0.15 Å on both sides. Coordinates are in Å from the O, the vacant site, the H or the middle of two H.", "film's_making": "The film is modelled by 8 cubic, periodic and stoichiometric cells of 180 atoms, with no surface and no hydrogen of their own. A learned potential cooled each from a melt, at 10 K/ps from 1,900 to 700 K, at no pressure. r²SCAN relaxed the cells to zero pressure, though a cube keeps a shear stress of about 1 GPa, and aged them: it put a vacancy (neutral, and +2) or a proton at each O, or a hydride beside each metal atom, relaxed, undid that and relaxed again, and kept any form that was over 0.04 eV lower with no O–O or metal–metal bond. A wider search can still find lower ones. A sputtered or ALD film isn't made so, and its structure may differ.", "known_errors": "At 34 sites r²SCAN's search was repeated with twice the effort and another seed. Of their 60 forms, 49 kept their energy within 0.05 eV. Seven came out lower, by up to 0.4 eV (about 30% of r²SCAN's gap), and four higher, by up to 0.75. Forms in five compositions were relaxed again in cells eight times as large, in r²SCAN at the lower cutoff and with no new search. Some bare vacancies then gave their electrons to the band, and fell by 0.4 to 1.5 eV (30% of r²SCAN's gap or more), so the small cell can hold forms that a film wouldn't. They were all three neutral ones whose filled level lay within 0.3 eV of the conduction edge, three of 13 from there to 0.7, and seven of nine at +1 within 0.6, but none of 13 deeper forms. With electrons kept at the defect, 39 levels moved by 0.05 eV (root mean square; 4% of that gap), and 81 formation energies by 0.06, but 20 others, in which more than five atoms move over 0.5 Å, by 0.18 (15%). At the same structures, 16 r²SCAN levels differed in VASP by 0.04 eV, and 40 formation energies by 0.07 (root mean squares; 3 and 5% of the gap). From each method's conduction edge, 29 levels lay on average 0.57 eV higher in r²SCAN than in the RPA with G₀W₀'s edge, and 0.40 higher in HSE06 (19 and 14% of G₀W₀'s gap). DD-PBE0's and HISS's differed from the RPA's by 2 and 5% of it (root mean squares), though their gaps are 17% wider. Those tests were made before starts that rearrange the film were added at −1. With about twice the starts, that form's energy then stayed within 0.05 eV at 11 of 16 sites, fell at two, by up to 0.7 eV (about half of r²SCAN's gap), and rose at three, by up to 0.5. In cells eight times as large, 20 forms with two electrons trapped beside one H were relaxed again too. Five of the nine whose filled level lay over r²SCAN's conduction edge or within 0.3 eV of it gave them to the band, but none of 11 deeper ones. With their electrons kept, their levels moved by 0.05 eV (root mean square; 3% of r²SCAN's gap). ", "lab_check": "We found no measured thermodynamic level or formation energy of this defect in an amorphous film, so those and their trends with composition are unchecked. In crystalline ZnO, r²SCAN makes H on an O site a shallow donor, as is observed. Five of hydrogen's harmonic wavenumbers in crystalline ZnO and In₂O₃ were 5.3% from measured ones in r²SCAN (root mean square, with the stretches' anharmonicity taken out), which just misses our bar of 5%. This defect's two were 8% low and 5% high. HSE06's gap of amorphous InGaZnO₄ is 21% under measured ones, and DD-PBE0's and HISS's are 8 to 9% over.", "cell": {"atoms": "In48 Ga24 O108", "side_Å": 13.11, "film's_density_g/cm³": 6.44}, "site": "cell 8, site 99 (In2Ga2), an O that was chosen at random, apart from its cell's others", "that_O_in_the_perfect_film": {"its_metals_(and_how_many_O_each_has)": "Ga at 1.85 Å (4 O), In at 2.17 Å (6 O), In at 2.18 Å (6 O), Ga at 2.23 Å (5 O)", "Bader_charge_e": -1.32, "electron's_potential_energy_over_the_mean_at_O_eV": -0.34, "atoms_within_3.5_Å_xyz": "O 0.00 0.00 0.00; Ga 1.16 -1.01 1.02; In -0.78 1.78 0.97; In -0.94 -1.37 -1.41; Ga 0.88 1.23 -1.64; O -0.28 2.51 -0.90; O 0.50 -0.27 -2.67; O 0.06 -2.37 1.61; O 2.52 1.10 -0.84; O 1.22 2.23 1.67; O 2.73 -1.51 0.26; O -2.12 0.04 -2.30; O 1.35 -0.40 2.82; O 0.42 -3.00 -1.24; O -2.85 1.64 0.60; O -2.31 -2.50 -0.17"}, "cell's_gap_eV": {"r²SCAN": 1.36, "HSE06": 2.33, "DD-PBE0": 3.1, "HISS": 3.3, "HSE06, relaxed": 2.37}, "calculated_static_permittivity_in_the_correction": 14.8, "charges": [{"charge": "+1", "starting_structures": "28", "hydrogen_is": "H on metal", "hydrogen": [{"nearest_O_Å": 2.396, "its_metals": "Ga at 1.57 Å (3 O), In at 2.19 Å (5 O), In at 2.32 Å (5 O)", "Bader_charge_e": -0.45}], "from_the_chosen_site_Å": 0.51, "film's_change": {"furthest_move": "O by 1.69 Å", "move_over_0.5_Å": "6 O and 1 Ga", "bonds_broken": "3 In–O and 3 Ga–O", "bonds_made": "4 In–O and 2 Ga–O"}, "atoms_within_3.5_Å_xyz": "H 0.00 0.00 0.00; Ga 0.81 -0.97 0.92; In -1.44 -1.09 -1.25; In -1.11 1.95 0.61; O -2.32 0.55 -0.25; O 2.19 1.10 -0.81; O -0.08 -0.07 -2.67; O -0.38 -2.28 1.43; O -0.09 2.53 -1.09; O 2.36 -1.53 0.15; Ga 1.03 1.43 -2.23; O 0.90 -0.35 2.71; O 0.75 2.34 1.59; O -0.10 -2.79 -1.42; Ga 2.16 2.49 0.40; O -1.59 1.45 2.72", "H's_wavenumbers_cm⁻¹": [1917, 808, 712], "formation_energy_eV": {"r²SCAN": 3.25, "HSE06": 3.25, "DD-PBE0": 3.6, "HISS": 3.88, "HSE06, relaxed": 3.29}, "of_which_the_images'_correction_in_r²SCAN_eV": 0.05, "a_lower_form_one_hop_away": {"hop": "from H on metal to a hydroxyl", "barrier_in_r²SCAN_eV": 1.08, "formation_energy_eV": {"r²SCAN": 2.84, "HSE06": 2.65, "DD-PBE0": 3.0, "HISS": 3.29, "HSE06, relaxed": 2.67}}, "to_add_for_a_free_energy_eV": {"note": "Those two gases can't be in equilibrium together. In H₂, water sets a far lower potential for O, which wasn't calculated."}}, {"charge": "0", "starting_structures": "11, of which 9 gave electrons to the conduction band", "hydrogen_is": "H on metal", "hydrogen": [{"nearest_O_Å": 2.661, "its_metals": "Ga at 1.64 Å (3 O), In at 2.21 Å (5 O)", "Bader_charge_e": -0.48}], "trapped_electrons": {"of_the_highest_filled_level": "In with 4 O has 24% (and gains 0.49 e), In with 5 O has 12% (and gains 0.23 e)", "closest_of_those_metals": "In–In at 3.22 Å, against 3.49 in the perfect film"}, "from_the_chosen_site_Å": 0.27, "film's_change": {"furthest_move": "O by 1.84 Å", "move_over_0.5_Å": "3 O and 1 Ga", "bonds_broken": "1 In–O", "bonds_made": "1 In–O and 2 Ga–O"}, "trapped_electrons'_Kohn–Sham_level_eV": {"r²SCAN": -0.48, "HSE06": -1.02, "DD-PBE0": -1.75, "HISS": -1.65, "HSE06, relaxed": -1.0}, "formation_energy_eV": {"r²SCAN": 5.68, "HSE06": 5.69, "DD-PBE0": 5.73, "HISS": 6.29, "HSE06, relaxed": 5.69}}, {"charge": "−1", "starting_structures": "119, of which 88 gave electrons to the conduction band and 1 went to another place or bonding", "hydrogen_is": "H on metal", "hydrogen": [{"nearest_O_Å": 2.679, "its_metals": "Ga at 1.62 Å (3 O), In at 2.13 Å (5 O)", "Bader_charge_e": -0.47}], "trapped_electrons": {"of_the_highest_filled_level": "In with 4 O has 19% (and gains 0.69 e), In with 5 O has 15% (and gains 0.48 e)", "closest_of_those_metals": "In–In at 2.91 Å, against 3.49 in the perfect film"}, "from_the_chosen_site_Å": 0.34, "film's_change": {"furthest_move": "O by 2.34 Å", "move_over_0.5_Å": "3 O and 1 Ga", "bonds_broken": "1 In–O", "bonds_made": "2 In–O and 2 Ga–O"}, "atoms_within_3.5_Å_xyz": "H 0.00 0.00 0.00; Ga 1.03 -1.02 0.73; In -0.73 1.93 0.56; In -1.33 -1.29 -1.89; O 0.55 2.41 -1.03; O -0.10 -2.35 1.31; O 1.27 -0.44 2.54; O 0.30 -0.15 -2.91; O 2.63 0.96 -0.98; O 1.16 2.29 1.53; O 2.57 -1.59 -0.04; Ga 1.46 1.28 -2.40; O -1.19 1.30 2.64; O 0.21 -2.87 -1.56; O -2.81 1.71 0.19; Ga 2.44 2.37 0.19", "H's_wavenumbers_cm⁻¹": [1642, 765, 678], "trapped_electrons'_Kohn–Sham_level_eV": {"r²SCAN": -0.68, "HSE06": -1.28, "DD-PBE0": -2.01, "HISS": -1.9, "HSE06, relaxed": -1.34}, "formation_energy_eV": {"r²SCAN": 5.47, "HSE06": 5.26, "DD-PBE0": 4.96, "HISS": 5.45, "HSE06, relaxed": 5.22}, "of_which_the_images'_correction_in_r²SCAN_eV": 0.05, "to_add_for_a_free_energy_eV": {"for its H, against 0.05 bar of H₂": {"100 °C": 0.31}, "note": "Those two gases can't be in equilibrium together. In H₂, water sets a far lower potential for O, which wasn't calculated."}}], "level_(+1/−1)_from_the_conduction_edge_eV": {"r²SCAN": 1.11, "HSE06": 1.0, "DD-PBE0": 0.68, "HISS": 0.78, "HSE06, relaxed": 0.97}, "that_level_with_the_lower_forms_one_hop_away_eV": {"r²SCAN": 1.32, "HSE06": 1.31, "DD-PBE0": 0.98, "HISS": 1.08, "HSE06, relaxed": 1.27}, "stable_charge_at_the_conduction_edge,_before_any_hop": {"r²SCAN": "+1", "HSE06": "+1", "DD-PBE0": "+1", "HISS": "+1", "HSE06, relaxed": "+1"}, "those_methods_agree_on_it": true, "formation_energy_of_this_site's_vacancy_with_no_H,_before_any_settling_elsewhere,_by_charge_eV": {"+2": {"r²SCAN": 2.88, "HSE06": 3.04, "DD-PBE0": 3.74, "HISS": 4.21, "HSE06, relaxed": 3.1}, "0": {"r²SCAN": 3.94, "HSE06": 3.71, "DD-PBE0": 3.74, "HISS": 4.12, "HSE06, relaxed": 3.7}}, "energy_of_filling_it_from_H₂,_for_each_H,_with_electrons_at_the_conduction_edge_eV": {"from charge 0 to +1": {"r²SCAN": -0.69, "HSE06": -0.46, "DD-PBE0": -0.14, "HISS": -0.25, "HSE06, relaxed": -0.41}, "from charge +2 to +1": {"r²SCAN": 0.37, "HSE06": 0.22, "DD-PBE0": -0.14, "HISS": -0.33, "HSE06, relaxed": 0.19}}, "notes": ["At charge +1, the film doesn't go back once the defect is undone, but in r²SCAN stays 0.13 eV over where it began.", "At charge 0, in r²SCAN, the highest filled level lies over the conduction edge or within 0.6 eV of it, so in a larger cell the band may take its electrons."], "note_on_the_runs": "A run of rough relaxations has up to four, with the time of all and the steps of the longest.", "run_times": ["rough r²SCAN relaxations of a search, in our DFT code, 21 runs (180 atoms): 48 to 812 s each on 8 vCPUs (AMD EPYC, Intel Xeon).", "relaxations with a learned potential, and not DFT, 2 runs (180 atoms): 6 to 8 s each on one shared H100.", "rough r²SCAN relaxations of a search, in our DFT code, 61 runs (180 atoms): 95 to 4,174 s each on 4 vCPUs (AMD EPYC, AMD EPYC 9755, Intel Xeon).", "r²SCAN relaxation and single point, in our DFT code, 6 runs (180 atoms): 176 to 728 s each on 8 vCPUs (AMD EPYC, AMD EPYC 9755).", "single points in HSE06, DD-PBE0, HISS, with the search for lower states, in our DFT code, 3 runs (180 atoms): 58 to 162 s each on one H100.", "HSE06 relaxation and single point, in our DFT code, 3 runs (180 atoms): 27 to 81 s each on one H100.", "single points in HSE06, DD-PBE0, HISS, with the search for lower states, in our DFT code, 2 runs (180 atoms): 37 to 38 s each on one H200.", "HSE06 relaxation and single point, in our DFT code, 2 runs (180 atoms): 20 s each on one H200.", "r²SCAN force constants by finite differences, in our DFT code, 3 runs (180 atoms): 176 to 288 s each on 8 vCPUs (AMD EPYC, AMD EPYC 9755).", "the molecule O₂ in each method, in our DFT code (2 atoms): 82 s on one H200.", "the molecule H₂ in each method, in our DFT code (2 atoms): 61 s on one H200.", "single points in r²SCAN, HSE06, DD-PBE0, HISS, with the search for lower states, in our DFT code (180 atoms): 149 s on one H200.", "single points in HSE06, with the search for lower states, in our DFT code (180 atoms): 36 s on one H200."]}